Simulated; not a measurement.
{"title": "Si in place of Ga, by its depth in GaP(110)", "sort": "surface segregation", "process": "epitaxy on GaP from the vapour, or its doping, pretreatment or contamination", "equation": "Si (deep) + Ga (shallow) → Si (shallow) + Ga (deep)", "surface": "GaP(110): unreconstructed, and the face of cleavage rather than the usual one of growth. It is clean.", "series": [{"series": "surface segregation, as the crystal changes (dopant: Si; its sublattice: cation sites; face: (110); cover: none)", "what_changes": "the crystal", "here": "GaP"}, {"series": "surface segregation, as the face changes (dopant: Si; its sublattice: cation sites; crystal: GaP; cover: none)", "what_changes": "the face", "here": "(110)"}, {"series": "surface segregation, as the dopant changes (its sublattice: cation sites; crystal: GaP; face: (110); cover: none)", "what_changes": "the dopant", "here": "Si"}, {"series": "surface segregation, as its sublattice changes (dopant: Si; crystal: GaP; face: (110); cover: none)", "what_changes": "its sublattice", "here": "cation sites"}], "method": {"slab": "The slab has 9 atomic layers, and was built at the bulk's r²SCAN+rVV10 lattice constants. Its lowest layer is held, as is the underside's ending of H. The top's reconstruction and cover were chosen, and weren't tested against others. The dopant was relaxed from the lattice's sites, and from those with four neighbours in the lattice also with one bond stretched. No other form, such as an interstitial, was searched for. For this record DFT relaxed all but the 24 held atoms of the slab's 120 (Ga₅₃SiP₅₄H₁₂), in a periodic cell of 11.53 by 10.87 Å at 90° (1.25 nm²) that is 30 Å high.", "dft": "Plane-wave PAW DFT in our DFT code, with a cutoff of 510 eV (around which the plane waves fade out), a 2×2 mesh of k-points shifted from Γ by 0.5 and 0.5 of a step, Gaussian smearing of 0.02 eV and a dipole correction. Structures were converged on r²SCAN+rVV10's own forces, to 0.03 eV/Å unless a doubt says otherwise, by our optimiser, in which a learned potential only chooses the next point. Each energy is then a single point with a search for lower electronic states, magnetic ones included. The values in HSE06-D3(BJ), rev-vdW-DF2 and RPBE are such single points on r²SCAN+rVV10's structures, and not those methods' own minima or saddles. RPBE has no dispersion term, so can put a state that dispersion binds, as it does a large adsorbed molecule, far too high. The values on a finer k-mesh are single points on the same structures.", "search": "Each slab was relaxed by DFT from the built lattice, with no search for rebuilt forms, so a lower form may exist."}, "known_errors": ["This sort of step missed our check against measurements. Against 6 measured segregation enthalpies on Si(001) and Ge(001), r²SCAN+rVV10 was off by 0.29 eV on average (53% of their mean size), and too low in 4. On the same structures the error was 0.30 eV (53%) in HSE06-D3(BJ), 0.26 eV (47%) in rev-vdW-DF2, 0.28 eV (51%) in RPBE. Of 9 differences over 0.3 eV between those cases, r²SCAN+rVV10 had the right sign in 8, and was off by 0.39 eV (72%) on average. The references are all one laboratory's, from growth that may not have reached equilibrium, and no compound was checked.", "On our structures, mostly of non-metals, VASP's single points repeated 133 of r²SCAN+rVV10's barriers to 0.008 eV on average (1% of their mean size), and 159 reaction energies to 0.012 eV (1%). A finer k-mesh moved such values by under 0.01 eV on average (under 1%), and by 0.17 eV at most.", "Segregation energies can depend more on the k-mesh than that average, where the dopant gives a carrier. A dopant can also give its carrier to the surface's own states, and its energy then needn't have levelled off by the deep reference's layer.", "Energies are electronic ones, extrapolated to no smearing, with no zero-point, thermal or entropy terms and no spin–orbit coupling. They hold for this slab and coverage, and the slab's size wasn't varied for this case."], "values": [{"quantity": "segregation energy to the top atomic layer", "definition": "The neutral slab's energy with the Si atom there, less that with it in the sixth atomic layer, so it's negative where the shallower site is favoured. There is one Si atom to 125 Å² of the face, so neither state is the dilute bulk's.", "eV": {"r²SCAN+rVV10": -0.8, "HSE06-D3(BJ)": -0.86, "rev-vdW-DF2": -0.6, "RPBE": -0.66, "r²SCAN+rVV10 on a finer k-mesh": -0.73}, "agreement": "The slab's 3 methods with dispersion agree on the sign, and span 0.26 eV, or 32% of r²SCAN+rVV10's value. RPBE, without dispersion, has the same sign as r²SCAN+rVV10."}, {"quantity": "segregation energy to the second atomic layer", "definition": "As for the value before, at this site.", "eV": {"r²SCAN+rVV10": -0.54, "HSE06-D3(BJ)": -0.58, "rev-vdW-DF2": -0.48, "RPBE": -0.5, "r²SCAN+rVV10 on a finer k-mesh": -0.49}, "agreement": "The slab's 3 methods with dispersion agree on the sign, and span 0.10 eV, or 19% of r²SCAN+rVV10's value. RPBE, without dispersion, has the same sign as r²SCAN+rVV10."}, {"quantity": "segregation energy to the third atomic layer", "definition": "As for the value before, at this site.", "eV": {"r²SCAN+rVV10": -0.36, "HSE06-D3(BJ)": -0.39, "rev-vdW-DF2": -0.34, "RPBE": -0.38, "r²SCAN+rVV10 on a finer k-mesh": -0.32}, "agreement": "The slab's 3 methods with dispersion agree on the sign, and span 0.05 eV, or 14% of r²SCAN+rVV10's value. RPBE, without dispersion, has the same sign as r²SCAN+rVV10."}, {"quantity": "segregation energy to the fourth atomic layer", "definition": "As for the value before, at this site.", "eV": {"r²SCAN+rVV10": -0.24, "HSE06-D3(BJ)": -0.25, "rev-vdW-DF2": -0.22, "RPBE": -0.23, "r²SCAN+rVV10 on a finer k-mesh": -0.21}, "agreement": "The slab's 3 methods with dispersion agree on the sign, and span 0.03 eV, or 12% of r²SCAN+rVV10's value. RPBE, without dispersion, has the same sign as r²SCAN+rVV10."}], "notes": ["HSE06-D3(BJ)'s values are less sure, since the program warned of the state “Si in the second atomic layer”, the state “Si in the third atomic layer”, the state “Si in the fourth atomic layer” and the state “Si in the sixth atomic layer” (gap may close)."], "states": {"about": "All of these are r²SCAN+rVV10's, unless a key names another method. An atom's number is its place in the cell, and a bonded neighbour is any atom within about 1.3 times the sum of the covalent radii, which at a saddle can be a mere contact. Atoms' moments are Hirshfeld's. A slab's gap and edges are those of the whole thin slab at its k-points, surface states and underside included, so they aren't the material's own. Those points omit Γ, so they can overstate even the slab's gap, and serve only to compare states. The dipole is the whole cell's, and is positive where its positive end is on top.", "each": [{"state": "Si in the top atomic layer", "formula": "Ga₅₃SiP₅₄H₁₂", "forms_relaxed_by_dft": 1, "bonded_neighbours_Å": {"Si5": "P17 2.26, P3 2.26, P2 2.26"}, "bader_charges_e": {"Si5": 1.49}, "moments_muB": {"cell": 1.0, "Si5": 0.56}, "gap_eV": {"r²SCAN+rVV10": 1.15, "HSE06-D3(BJ)": 1.49}, "band_edges_from_the_vacuum_eV": {"r²SCAN+rVV10": {"highest_filled": -5.23, "lowest_empty": -4.07}, "HSE06-D3(BJ)": {"highest_filled": -5.37, "lowest_empty": -3.88}}, "dipole_e_Å": -0.29, "positions_Å": "P2 3.94 1.24 22.80; P3 7.59 1.24 22.80; Si5 5.77 2.54 22.46; P17 5.77 3.97 20.71"}, {"state": "Si in the second atomic layer", "formula": "Ga₅₃SiP₅₄H₁₂", "forms_relaxed_by_dft": 2, "bonded_neighbours_Å": {"Si14": "P2 2.23, P26 2.29, P23 2.30, P22 2.30"}, "bader_charges_e": {"Si14": 2.0}, "moments_muB": {"cell": 1.0}, "gap_eV": {"r²SCAN+rVV10": 0.22, "HSE06-D3(BJ)": 0.36}, "band_edges_from_the_vacuum_eV": {"r²SCAN+rVV10": {"highest_filled": -4.23, "lowest_empty": -4.02}, "HSE06-D3(BJ)": {"highest_filled": -4.15, "lowest_empty": -3.79}}, "dipole_e_Å": -0.3, "positions_Å": "P2 3.84 1.06 22.69; Si14 3.84 -0.04 20.75; P22 1.98 -1.38 20.68; P23 5.71 -1.38 20.68; P26 3.84 1.25 18.85"}, {"state": "Si in the third atomic layer", "formula": "Ga₅₃SiP₅₄H₁₂", "forms_relaxed_by_dft": 2, "bonded_neighbours_Å": {"Si29": "P17 2.26, P26 2.28, P27 2.28, P41 2.30"}, "bader_charges_e": {"Si29": 2.02}, "moments_muB": {"cell": 1.0, "Ga5": 0.12}, "gap_eV": {"r²SCAN+rVV10": 0.2, "HSE06-D3(BJ)": 0.34}, "band_edges_from_the_vacuum_eV": {"r²SCAN+rVV10": {"highest_filled": -4.31, "lowest_empty": -4.11}, "HSE06-D3(BJ)": {"highest_filled": -4.23, "lowest_empty": -3.89}}, "dipole_e_Å": -0.45, "positions_Å": "P17 5.77 3.96 20.62; P26 3.90 1.32 18.83; P27 7.63 1.32 18.83; Si29 5.77 2.63 18.79; P41 5.77 3.97 16.92"}, {"state": "Si in the fourth atomic layer", "formula": "Ga₅₃SiP₅₄H₁₂", "forms_relaxed_by_dft": 2, "bonded_neighbours_Å": {"Si38": "P26 2.27, P50 2.29, P46 2.29, P47 2.29"}, "bader_charges_e": {"Si38": 2.04}, "moments_muB": {"cell": 1.0}, "gap_eV": {"r²SCAN+rVV10": 0.16, "HSE06-D3(BJ)": 0.29}, "band_edges_from_the_vacuum_eV": {"r²SCAN+rVV10": {"highest_filled": -4.27, "lowest_empty": -4.11}, "HSE06-D3(BJ)": {"highest_filled": -4.18, "lowest_empty": -3.89}}, "dipole_e_Å": -0.57, "positions_Å": "P26 3.84 1.22 18.76; Si38 3.84 -0.06 16.88; P46 1.98 -1.38 16.87; P47 5.71 -1.38 16.87; P50 3.84 1.25 15.01"}, {"state": "Si in the sixth atomic layer", "formula": "Ga₅₃SiP₅₄H₁₂", "forms_relaxed_by_dft": 2, "bonded_neighbours_Å": {"Si62": "P50 2.27, P70 2.29, P71 2.29, P74 2.29"}, "bader_charges_e": {"Si62": 2.02}, "moments_muB": {"cell": 1.0}, "gap_eV": {"r²SCAN+rVV10": 0.1, "HSE06-D3(BJ)": 0.2}, "band_edges_from_the_vacuum_eV": {"r²SCAN+rVV10": {"highest_filled": -4.24, "lowest_empty": -4.14}, "HSE06-D3(BJ)": {"highest_filled": -4.15, "lowest_empty": -3.95}}, "dipole_e_Å": -0.81, "positions_Å": "P50 3.84 1.24 14.89; Si62 3.84 -0.07 13.03; P70 1.98 -1.39 13.04; P71 5.71 -1.39 13.04; P74 3.84 1.25 11.15"}]}, "run_times": ["r²SCAN+rVV10 relaxation in our DFT code, with the learned potential PET-MAD choosing the steps, 9 runs (120 atoms): 370 to 1,782 s each on 16 vCPUs (AMD EPYC, Intel Xeon).", "r²SCAN+rVV10 single point in our DFT code, with a search for lower electronic states, 9 runs (120 atoms): 210 to 598 s each on 16 vCPUs (AMD EPYC, Intel Xeon).", "rev-vdW-DF2 single point in our DFT code, with a search for lower electronic states, 5 runs (120 atoms): 164 to 757 s each on 16 vCPUs (AMD EPYC, Intel Xeon).", "RPBE single point in our DFT code, with a search for lower electronic states, 5 runs (120 atoms): 126 to 371 s each on 16 vCPUs (AMD EPYC, Intel Xeon).", "HSE06-D3(BJ) single point in our DFT code, with a search for lower electronic states, 4 runs (120 atoms): 363 to 712 s each on 32 vCPUs (AMD EPYC, Intel Xeon).", "r²SCAN+rVV10 single point in our DFT code, with a search for lower electronic states, 5 runs (120 atoms): 391 to 559 s each on 60 vCPUs (AMD EPYC, Intel Xeon).", "HSE06-D3(BJ) single point in our DFT code, with a search for lower electronic states (120 atoms): 29 s on one H100."]}